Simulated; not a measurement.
{"formula": "La3BiS6", "space_group": "R-3", "property": "phonon spectrum", "method": {"name": "harmonic phonons by finite displacements in r²SCAN+rVV10", "program": "The DFT code for the forces and phonopy 4.13 for the interpolation, with our own scripts for the force constants and sums", "known_error": "In our tests of r²SCAN on insulators without moments, the highest optical frequency at Γ, without any longitudinal shift, was typically 1.3% from the measured one (91 crystals) and the entropy at 298 K 1.2% (62), with nine in ten within about 6 and 4%, but one soft polar mode was 30% too low."}, "notes": ["The force constants are from frozen waves at 4 distinct wavevectors, on a superlattice that is at least 16 Å across.", "The LO–TO splitting is from Born charges and ε∞ found by perturbation theory with r²SCAN.", "The optical frequencies at Γ are without the shift of the longitudinal modes.", "The sums over the modes are given whether or not the crystal survives to each temperature, and leave out anharmonicity and thermal expansion.", "An instability between the calculated wavevectors could be missed, as could a weak one to a uniform strain.", "The Debye temperature is that of a Debye spectrum with the same mean frequency, and can lie far from the usual one, which rests on the sound waves.", "The dispersion's lines are in the reciprocal axes of the conventional cell, and run from Γ up to the wave that doubles the primitive cell. A point with * is interpolated, which is least sure for the lowest branches, and can make a real mode imaginary. At ζ = 0 the longitudinal modes have their shift for that direction.", "Wavevectors q are in the reciprocal axes of the conventional cell.", "The vibrations are calculated without spin–orbit coupling, which can shift them with such heavy atoms.", "The remaining notes are on the crystal's structure and ground state.", "Without spin–orbit coupling, the gap in r²SCAN+rVV10 of a compound of Pb, Bi or Po can be far wider than the real one, as it is in PbTe and Bi₂Te₃.", "With spin–orbit coupling a gap in r²SCAN+rVV10 is usually too narrow, so it needn't be nearer the real one than the gap without."], "structure": {"cell": {"a": 11.995, "c": 14.15}, "sites": [["La", "18f", 0.0471, 0.2689, 0.2036], ["Bi", "3a", 0, 0, 0], ["Bi", "3b", 0, 0, 0.5], ["S", "18f", 0.0222, 0.2124, 0.4009], ["S", "18f", 0.031, 0.1912, 0.876]], "relaxed_in": "r²SCAN+rVV10", "starting_structure": "a calculated one from the Alexandria database"}, "values": {"has_imaginary_modes": false, "highest_frequency_cm-1": 319, "optical_frequencies_at_gamma_cm-1": [43, 43, 48, 61, 61, 73, 75, 80, 80, 83, 85, 100, 100, 103, 103, 117, 128, 129, 129, 136, 136, 137, 137, 148, 148, 149, 164, 164, 164, 165, 181, 181, 183, 183, 185, 191, 205, 205, 207, 208, 214, 214, 222, 231, 231, 231, 245, 245, 258, 269, 269, 282, 282, 290, 296, 296, 310], "highest_longitudinal_frequency_at_gamma_cm-1": 316, "frequencies_at_zone_boundary_cm-1": {"q = (1/2, 0, 1/2)": [32, 33, 37, 41, 56, 59, 62, 66, 66, 70, 73, 74, 83, 84, 86, 92, 99, 110, 113, 118, 124, 132, 138, 141, 141, 146, 150, 151, 155, 157, 164, 168, 170, 174, 178, 187, 187, 191, 192, 197, 202, 211, 214, 215, 223, 231, 232, 242, 246, 249, 252, 260, 263, 278, 285, 290, 292, 300, 310, 314], "q = (0, 1/2, 1)": [36, 41, 46, 49, 49, 56, 58, 63, 63, 65, 70, 74, 77, 88, 102, 105, 106, 106, 109, 114, 123, 128, 131, 131, 135, 146, 149, 153, 156, 157, 163, 165, 173, 180, 180, 181, 185, 188, 189, 202, 205, 209, 215, 221, 229, 233, 237, 238, 242, 246, 248, 255, 276, 280, 281, 288, 292, 299, 310, 317], "q = (0, 0, 3/2)": [43, 43, 44, 45, 45, 51, 62, 62, 67, 67, 70, 72, 86, 86, 88, 88, 112, 116, 116, 123, 123, 132, 132, 134, 141, 141, 148, 152, 152, 153, 163, 163, 171, 176, 176, 180, 185, 185, 196, 199, 199, 208, 219, 228, 228, 236, 236, 238, 247, 247, 254, 254, 263, 269, 290, 290, 296, 296, 310, 319]}, "dispersion_cm-1": {"(ζ, 0, 0)": {"ζ = 0": [0, 0, 0, 43, 43, 48, 61, 61, 73, 75, 80, 80, 83, 85, 100, 101, 103, 103, 117, 128, 129, 132, 136, 136, 137, 139, 148, 148, 149, 164, 164, 165, 176, 181, 183, 183, 185, 189, 191, 205, 205, 207, 208, 214, 222, 231, 231, 231, 245, 245, 258, 269, 269, 273, 282, 290, 297, 297, 310, 316], "ζ = 3/4*": [36, 40, 43, 48, 53, 55, 58, 60, 66, 67, 71, 76, 82, 87, 94, 96, 99, 101, 117, 121, 123, 131, 134, 136, 143, 147, 148, 151, 154, 156, 163, 167, 169, 177, 180, 182, 185, 188, 193, 200, 204, 208, 219, 223, 227, 229, 236, 239, 243, 245, 253, 256, 265, 275, 285, 288, 293, 301, 310, 317], "ζ = 3/2": [36, 41, 46, 49, 49, 56, 58, 63, 63, 65, 70, 74, 77, 88, 102, 105, 106, 106, 109, 114, 123, 128, 131, 131, 135, 146, 149, 153, 156, 157, 163, 165, 173, 180, 180, 181, 185, 188, 189, 202, 205, 209, 215, 221, 229, 233, 237, 238, 242, 246, 248, 255, 276, 280, 281, 288, 292, 299, 310, 317]}, "(ζ, ζ, 0)": {"ζ = 0": [0, 0, 0, 43, 43, 48, 61, 61, 73, 75, 80, 80, 83, 85, 100, 101, 103, 103, 117, 128, 129, 132, 136, 136, 137, 139, 148, 148, 149, 164, 164, 165, 176, 181, 183, 183, 185, 189, 191, 205, 205, 207, 208, 214, 222, 231, 231, 231, 245, 245, 258, 269, 269, 273, 282, 290, 297, 297, 310, 316], "ζ = 1/3*": [32, 37, 43, 48, 50, 58, 59, 62, 65, 71, 72, 75, 79, 82, 85, 104, 106, 108, 116, 120, 124, 129, 130, 137, 139, 146, 149, 151, 153, 159, 164, 168, 171, 176, 179, 182, 185, 190, 192, 201, 203, 210, 214, 222, 225, 230, 234, 237, 246, 249, 250, 255, 273, 276, 281, 288, 293, 300, 310, 317], "ζ = 1/2": [36, 41, 46, 49, 49, 56, 58, 63, 63, 65, 70, 74, 77, 88, 102, 105, 106, 106, 109, 114, 123, 128, 131, 131, 135, 146, 149, 153, 156, 157, 163, 165, 173, 180, 180, 181, 185, 188, 189, 202, 205, 209, 215, 221, 229, 233, 237, 238, 242, 246, 248, 255, 276, 280, 281, 288, 292, 299, 310, 317]}, "(0, 0, ζ)": {"ζ = 0": [0, 0, 0, 43, 43, 48, 61, 61, 73, 76, 80, 80, 84, 85, 100, 100, 103, 103, 117, 128, 129, 129, 136, 136, 137, 137, 148, 148, 155, 164, 164, 164, 176, 181, 181, 183, 183, 185, 196, 205, 205, 207, 214, 214, 217, 222, 231, 231, 245, 245, 250, 269, 269, 282, 282, 290, 297, 297, 310, 316], "ζ = 3/4*": [27, 27, 48, 54, 54, 55, 59, 59, 70, 71, 71, 75, 81, 83, 83, 100, 100, 108, 117, 117, 119, 136, 136, 137, 145, 145, 148, 148, 148, 161, 168, 168, 175, 179, 179, 182, 182, 183, 195, 203, 203, 207, 219, 223, 223, 229, 237, 237, 241, 241, 259, 260, 260, 279, 284, 284, 298, 298, 310, 315], "ζ = 3/2": [43, 43, 44, 45, 45, 51, 62, 62, 67, 67, 70, 72, 86, 86, 88, 88, 112, 116, 116, 123, 123, 132, 132, 134, 141, 141, 148, 152, 152, 153, 163, 163, 171, 176, 176, 180, 185, 185, 196, 199, 199, 208, 219, 228, 228, 236, 236, 238, 247, 247, 254, 254, 263, 269, 290, 290, 296, 296, 310, 319]}}, "density_of_states": {"bin_width_cm-1": 20, "percent_of_modes": [0, 3, 8, 9, 6, 6, 8, 9, 8, 8, 7, 8, 6, 4, 6, 4]}, "mean_frequency_cm-1": 163, "mean_frequency_by_element_cm-1": {"La": 109, "Bi": 83, "S": 204}, "debye_temperature_of_the_mean_frequency_K": 313, "widest_gap_cm-1": 7, "branch_groups": [{"branches": 58, "range_cm-1": [0, 302], "kinetic_energy_percent": {"S": 59, "La": 31, "Bi": 10}}, {"branches": 2, "range_cm-1": [309, 319], "kinetic_energy_percent": {"S": 93}}], "zero_point_energy_meV_per_atom": 30.4, "vibrational_free_energy_meV_per_atom": {"50 K": 30, "100 K": 25, "200 K": 4, "298 K": -28, "600 K": -168, "1000 K": -413}, "vibrational_entropy_J_per_K_mol_atoms": {"50 K": 4.8, "100 K": 13.0, "200 K": 26.4, "298 K": 35.5, "600 K": 52.3, "1000 K": 65.0}, "isochoric_heat_capacity_J_per_K_mol_atoms": {"50 K": 8.0, "100 K": 16.0, "200 K": 21.8, "298 K": 23.4, "600 K": 24.6, "1000 K": 24.8}, "isochoric_specific_heat_at_298_K_J_per_g_K": 0.287, "mean_on_site_force_constant_N_per_m": {"La": 121, "Bi": 111, "S": 87}, "rms_displacement_along_one_axis_at_298_K_Å": {"La": 0.105, "Bi": 0.107, "S": 0.116}, "rms_displacement_along_one_axis_at_0_K_Å": {"La": 0.038, "Bi": 0.036, "S": 0.056}, "rms_displacement_by_axis_at_298_K_Å": {"La": {"c": 0.108, "perpendicular to c": 0.103}, "Bi": {"c": 0.11, "perpendicular to c": 0.105}, "S": {"c": 0.128, "perpendicular to c": 0.11}}}, "ground_state": {"method": "r²SCAN+rVV10", "program": "dft", "energy_above_hull_meV_per_atom": 78, "magnetic_order": "none"}, "notes_on_the_results": {"notes": ["The zone's boundary is listed only where a wave doubles the cell. The softest mode there has 50% of its kinetic energy on La, 30% on Bi and 20% on S. Bi moves furthest."]}, "run_times": {"this_property": ["r²SCAN+rVV10 single point (20 atoms, 32 k-points): 20 s on 4 vCPUs (AMD EPYC).", "r²SCAN+rVV10 single point, 95 runs: from 14 s (20 atoms, 32 k-points) to 64 s (40 atoms, 16 k-points) on 16 vCPUs (AMD EPYC), summing to 61 min.", "r²SCAN DFPT permittivity and Born charges with their ground state (20 atoms, 32 k-points, further k-points of its own for the field's response): 34 s on 16 vCPUs (AMD EPYC).", "phonopy, phonon spectrum and thermal properties from given force constants (20 atoms): 4 s on 4 vCPUs (AMD EPYC).", "phonopy, phonon density of states from given force constants (20 atoms): 3 s on 4 vCPUs (AMD EPYC).", "phonopy, phonon dispersion from given force constants (20 atoms): 2 s on 4 vCPUs (AMD EPYC).", "Together these used 16 vCPU-hours."]}}